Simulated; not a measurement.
{"formula": "Rb2LaF6", "space_group": "P-62m", "property": "plasma frequency and Fermi velocity", "method": {"name": "r²SCAN", "program": "The DFT code and BoltzTraP2 26.3.1", "known_error": "In our tests on 28 metals, its plasma frequencies missed the measured ones by 13% in the median and were mostly too high, most of all in the magnets Fe and FeSn, at 1.7 and 2.6 times the measured."}, "notes": ["BoltzTraP2 interpolated the bands from 273 irreducible k-points. The sums over the Fermi surface are at 300 K, without spin–orbit coupling. The plasma frequency is Drude's, unscreened. All electrons are taken to have one mean free path λ, which isn't calculated. Correlations that make electrons heavier are left out.", "These are the figures of the magnetic order that is given, and can change much with that order.", "The remaining notes are on the crystal's structure and ground state.", "r²SCAN can give a metal moments that are too large, or that the real one lacks, and can choose the wrong order."], "caution": "The crystal's structure or ground state is in some doubt; see the notes after the results.", "values": {"plasma_frequency_eV": 0.63, "rms_fermi_velocity_1e5_m_per_s": 0.48, "resistivity_times_mean_free_path_1e-16_ohm_m2": 65.4, "lowest_plasma_frequency_eV": 0.42, "highest_plasma_frequency_eV": 0.91, "resistivity_times_mean_free_path_along_best_axis_1e-16_ohm_m2": 34.8, "resistivity_times_mean_free_path_along_worst_axis_1e-16_ohm_m2": 116, "spin_polarisation_of_current_percent": -100}, "structure": {"cell": {"a": 6.96, "c": 3.835}, "sites": [["Rb", "2c", "1/3", "2/3", 0], ["La", "1b", 0, 0, 0.5], ["F", "3f", 0.2265, 0, 0], ["F", "3g", 0.6521, 0, 0.5]], "relaxed_in": "r²SCAN", "starting_structure": "a calculated one from the Alexandria database"}, "ground_state": {"method": "r²SCAN", "program": "dft", "energy_above_hull_meV_per_atom": 68, "magnetic_order": "ferromagnetic", "kind_of_order_is_decided_in_this_method": false}, "notes_on_the_results": {"notes": ["The plasma frequency is 0.42 eV in the ab plane and 0.91 along c, with a root mean square of 0.63.", "The resistivity times λ is 116 × 10⁻¹⁶ Ω m² in the ab plane and 34.8 along c, with a harmonic mean of 65.4.", "The mean plasma frequency is 0.00 eV for the majority spin and 0.63 eV for the minority spin, which add in squares. In these sums the two spins have 0.00 and 1.15 states per eV and atom. With one relaxation time, the current's spin polarisation is 100%, in favour of the minority spin.", "The remaining notes are on the crystal's structure and ground state.", "Another structure of this formula, one built by analogy with a form of Rb₂TbF₆, in space group C2/c, lies 15 meV per atom below the crystal.", "The magnetic order is undecided, since the lowest states are too close to rank with confidence.", "The crystal's carriers and moments are those of holes in its anions' p bands. A functional without exact exchange spreads such holes too far, and so can a hybrid on the same symmetric structure. A real crystal would probably trap them, on single anions or in bonds between two, and not be a magnetic metal."]}, "run_times": {"this_property": ["r²SCAN single point with band energies, 5 runs (9 atoms, 768 k-points, spin-polarised): from 19 s (bands at 56 k-points) to 49 s (bands at 320 k-points) on 16 vCPUs (Intel Xeon), summing to 2.8 min.", "BoltzTraP2, band interpolation and Boltzmann transport, 3 runs (9 atoms, 8 bands): from 3 s (56 irreducible k-points) to 4 s (273 irreducible k-points) on 4 vCPUs (AMD EPYC), summing to 11 s.", "Together these used 46 vCPU-minutes."]}}